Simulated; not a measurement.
{"formula": "TiSbS3", "space_group": "Pnma", "property": "orbital make-up of the electronic states", "method": {"name": "r²SCAN+rVV10, with Löwdin's projections of the states", "program": "our DFT code", "known_error": "In our tests on 61 crystals, our DFT code and VASP agreed within 0.05 eV on a centre and 1 point on a share nine times in ten, but another choice of orbitals often changes a share by 10 to 60% of itself, and typically moves a centre by 0.1 eV, or by 0.3 for an early metal's d and 0.7 for a metal's p."}, "notes": ["Our DFT code projects the states on free atoms' orbitals, made orthogonal by Löwdin's method, and our own script averages over energy, so counts and shares are approximate.", "A shell's centre is the mean energy of the middle 80% of its filled states, over all its element's atoms, and its marks are the means around their 10% and 90% points. Its count includes its share of the bonds, so a formally empty shell has one too.", "Energies are from the Fermi level, and states are counted down to −17 eV. A shell may have gaps between its marks, so its centre is a mean and needn't be a level. Weight in a distant band can pull a mark far out, and the centre too.", "Densities of states are of both spins, and are converged to about 5%, except beside narrow peaks and in dips. Those at the Fermi level are averaged over about 0.1 eV, so beside a steep edge they take in its tail.", "The rest of the states lies in shells that aren't named, such as most elements' outer s, or in no orbital, as between the atoms. Most metals' empty p shells aren't projected on, so their neighbours' counts and shares take in part of that weight.", "These states are calculated without spin–orbit coupling, which would split Sb 5p.", "The remaining notes are on the crystal's structure and ground state.", "Without a U, r²SCAN+rVV10 can turn an insulating sulfide or selenide with moments into a metal, as r²SCAN did GaV₄S₈ in our tests, though most such metals had no gap in HSE06 either.", "r²SCAN+rVV10 can give a metal moments that are too large, or that the real one lacks, and can choose the wrong order."], "caution": "The crystal's structure or ground state is in some doubt; see the notes after the results.", "values": {"filled_shells": {"Ti 3d": {"electrons_per_atom": 2.7, "centre_eV": -2.88, "lower_mark_eV": -7.8, "upper_mark_eV": -0.3}, "Sb 5s": {"electrons_per_atom": 1.8, "centre_eV": -9.43, "lower_mark_eV": -15.1, "upper_mark_eV": -2.9}, "Sb 5p": {"electrons_per_atom": 2.4, "centre_eV": null, "lower_mark_eV": null, "upper_mark_eV": -2.4}, "S 3p": {"electrons_per_atom": 4.6, "centre_eV": -3.94, "lower_mark_eV": -6.4, "upper_mark_eV": -2.2}}, "states_at_the_fermi_level_per_eV_per_atom": 0.19, "mean_states_per_eV_per_atom_in_ranges_from_the_fermi_level": {"−1.5 to 0 eV": 0.15, "−0.3 to 0 eV": 0.22, "0 to 0.3 eV": 0.12, "0 to 1.5 eV": 0.59}, "shares_at_the_fermi_level_percent": {"Ti 3d": 76, "S 3p": 12, "Sb 5p": 8, "the rest": 4}, "states_at_the_fermi_level_per_eV_per_atom_of_its_element": {"Ti 3d": 0.73, "Sb 5s": 0.004, "Sb 5p": 0.077, "S 3p": 0.038}}, "structure": {"cell": {"a": 8.717, "b": 3.618, "c": 13.454}, "sites": [["Ti", "4c", 0.1349, 0.25, 0.0412], ["Sb", "4c", 0.0299, 0.25, 0.6545], ["S", "4c", 0.0112, 0.25, 0.8835], ["S", "4c", 0.1727, 0.25, 0.4905], ["S", "4c", 0.286, 0.25, 0.2049]], "relaxed_in": "r²SCAN+rVV10", "starting_structure": "a calculated one from the Alexandria database"}, "ground_state": {"method": "r²SCAN+rVV10", "program": "our DFT code", "energy_above_hull_meV_per_atom": 33, "magnetic_order": "ferromagnetic", "kind_of_order_is_decided_in_this_method": false}, "notes_on_the_results": {"notes": ["Part of Sb 5p lies far down, among the s bands, which pull its lower mark down to −13.7 eV, and can pull its centre too, which comes out at −5.68 eV, so neither is given as a value.", "Within 1.5 eV of the Fermi level the density of states, per eV and atom and averaged over about 0.1 eV, is highest (1.11) at +1.05 eV. Unaveraged, it is under 0.002, as in a gap or a very light band, from about −1.32 to −0.87 eV.", "The remaining notes are on the crystal's structure and ground state.", "The magnetic order is undecided, since the lowest states are too close to rank with confidence."]}, "run_times": {"this_property": ["Our DFT code, r²SCAN+rVV10 single point with density of states (20 atoms, 120 k-points, 720-point k-mesh for the density of states, spin-polarised): 2.0 min on 16 vCPUs (AMD EPYC)."]}}